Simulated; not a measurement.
{"molecule": "Zr(MeCp)2", "what": "The cross section and rate for the ionisation of bis(methylcyclopentadienyl)zirconium by electrons, with its polarisability, in the gas", "formula": "C12H14Zr", "ligands": {"MeCp": "methylcyclopentadienyl"}, "about": "Each species is calculated as one molecule in vacuum, in its lowest form found. Molecules are chosen to fill series, and some have never been made.", "series": ["The ions of M(MeCp)2, in the gas", "The ions of Zr(MeCp)X, in the gas", "The ions of ZrX2, in the gas", "The ions of Zr(MeCp)₂₋ₙMeₙ, in the gas", "The ions of Zr(MeCp)₂₋ₙ(OMe)ₙ, in the gas"], "method": {"structure": "The lowest form found of the neutral, a triplet, from starts that the learned potential OrbMol-v2 proposed. It was relaxed in ωB97X-D3(BJ), in PySCF.", "cross_section": "The binary-encounter-Bethe (BEB) model of Kim and Rudd (Phys. Rev. A 50, 3954), a formula with no fitted constant, on the binding and kinetic energies of Hartree–Fock orbitals from PySCF 2.15.1. Those are in def2-TZVP. The level with the largest share (98%) of the orbital that ωB97X-D3(BJ)'s ion lacks is moved to ωB97M-V's vertical ionisation energy, as is any that lies above that, and the others keep Hartree–Fock's energies, which are often too deep. The rates depend strongly on those levels, so they're rougher than the peak. It's the total over all the ions that a collision gives, but leaves out excitation followed by autoionisation. Orbitals of like energies are listed together. Atoms beyond Ne have that basis uncontracted, and SBKJC core potentials, after Huo and Kim (Chem. Phys. Lett. 319, 576). Ionisation from those cores is left out.", "on_G₀W₀'s_levels": "The same sum, on ωB97X-D3(BJ)'s orbitals in that basis, with their binding energies from PySCF's G₀W₀ (density-fitted, by analytic continuation), and with no level moved. Each estimates a band of the photoelectron spectrum, without spin–orbit coupling, though beyond about 20 eV a real band often breaks up into satellites. Levels that DFT puts deeper than 40 eV only keep DFT's energies, and are marked so. A level's make-up is Löwdin's, in the free atoms' orbitals. Each spin has levels of its own, which only roughly stand for the ion's multiplets.", "dipole_and_polarisability": "ωB97M-V without its VV10 term, in PySCF, with all electrons in x2c-TZVPPall and diffuse functions. The polarisability is the electronic part alone, from the dipole in small static fields."}, "checks_against_measurements": ["On 1 measured peak cross section of a transition metal's compound, BEB on Hartree–Fock's levels is off by 0.30 Å² (2.0%), but that is too few to judge. BEB on G₀W₀'s levels is off by 9.7%.", "The rates, and the cross sections away from the peak, aren't checked.", "On 23 measured first photoelectron bands of transition metals' compounds (mostly closed shells), G₀W₀ is off by a mean of 0.25 eV (2.6%) and at most 0.7 eV, which passes the limit of 5% that was set beforehand. Their deeper levels aren't checked.", "On 16 measured polarisabilities (of hydrides, halides, three metallocenes and OsO4), ωB97M-V is off by a mean of 0.31 Å³ (3.6%), which passes the limit of 6% that was set beforehand, as do its trends. It had no case like this one, so this counts as unchecked."], "vertical_ionisation_energy_eV": {"ωB97M-V": 5.09, "PBE0-D3(BJ)": 5.16, "r²SCAN-D4": 5.23, "B2GP-PLYP-D3(BJ)": 5.1}, "Hartree–Fock_orbitals_[binding_eV,kinetic_eV,electrons]": [[5.8, 26.0, 1], [6.5, 32.3, 1, "moved to the ionisation energy"], [8.3, 30.2, 1], [8.6, 30.3, 2], [8.8, 30.3, 1], [9.1, 29.7, 3], [9.3, 29.2, 1], [13.2, 29.3, 2], [13.5, 35.1, 4], [14.0, 38.0, 4], [14.1, 27.9, 2], [14.6, 35.0, 5], [14.9, 33.8, 3], [15.6, 27.4, 6], [16.0, 24.2, 2], [18.4, 30.5, 4], [19.6, 33.1, 4], [20.1, 34.8, 4], [24.4, 39.2, 4], [26.0, 41.0, 4], [27.6, 37.9, 4], [31.5, 39.3, 4], [37.6, 41.3, 1], [38.7, 39.4, 2], [40.3, 39.4, 3], [65.7, 27.6, 1], [67.1, 27.2, 1], [305.5, 435.9, 24]], "BEB_cross_section_Å²": {"8 eV": 1.52, "10 eV": 3.32, "12 eV": 5.52, "15 eV": 8.67, "20 eV": 15.2, "30 eV": 24.5, "50 eV": 31.9, "70 eV": 33.2, "100 eV": 31.9, "200 eV": 24.9, "500 eV": 14.4, "1000 eV": 8.72}, "its_peak": {"eV": 70, "Å²": 33.2}, "BEB_rate_coefficient_for_Maxwellian_electrons_m³_per_s": {"kT = 2 eV": {"value": 4.3e-15, "with_the_methods'_highest_and_lowest_ionisation_energies": [4.1e-15, 4.3e-15]}, "kT = 3 eV": {"value": 1.8e-14, "with_the_methods'_highest_and_lowest_ionisation_energies": [1.7e-14, 1.8e-14]}, "kT = 5 eV": {"value": 7.1e-14, "with_the_methods'_highest_and_lowest_ionisation_energies": [7e-14, 7.1e-14]}, "kT = 10 eV": {"value": 2.8e-13, "with_the_methods'_highest_and_lowest_ionisation_energies": [2.7e-13, 2.8e-13]}}, "on_G₀W₀'s_levels": {"G₀W₀_levels_[binding_eV,kinetic_eV,electrons,make-up]": [[5.1, 29.8, 1, "74% Zr 4d"], [5.1, 33.0, 1, "78% Zr 4d"], [8.1, 31.7, 1, "93% C 2p"], [8.3, 31.8, 2, "88% C 2p"], [8.6, 31.8, 2, "82% C 2p"], [8.8, 31.4, 2, "80% C 2p"], [9.0, 31.2, 1, "79% C 2p"], [12.0, 30.0, 2, "86% C 2p"], [12.2, 36.1, 4, "73% C 2p, 25% H 1s"], [12.5, 38.9, 4, "87% C 2p"], [13.0, 32.4, 4, "75% C 2p, 20% H 1s"], [13.3, 34.8, 6, "72% C 2p, 25% H 1s"], [14.4, 25.5, 4, "72% C 2p, 21% H 1s"], [14.4, 28.8, 4, "61% C 2p, 33% H 1s"], [16.5, 32.4, 4, "62% C 2p, 21% H 1s"], [17.4, 32.6, 4, "52% C 2p, 25% H 1s"], [17.8, 35.4, 4, "51% C 2p, 23% C 2s"], [21.1, 40.1, 4, "46% C 2s, 30% C 2p"], [22.1, 41.7, 4, "54% C 2s, 29% C 2p"], [23.6, 38.5, 4, "56% C 2s, 23% C 2p"], [26.4, 39.8, 4, "63% C 2s, 22% C 2p"], [33.2, 40.8, 1, "98% Zr 4p"], [34.4, 39.6, 3, "95% Zr 4p"], [35.0, 39.4, 2, "94% Zr 4p"], [58.7, 27.6, 2, "95% Zr 4s", "DFT's"], [279.5, 435.4, 24, "99% C 1s", "DFT's"]], "BEB_cross_section_Å²": {"8 eV": 1.83, "10 eV": 3.96, "12 eV": 6.22, "15 eV": 10.7, "20 eV": 18.6, "30 eV": 29.2, "50 eV": 37.1, "70 eV": 38.2, "100 eV": 36.4, "200 eV": 28.1, "500 eV": 16.2, "1000 eV": 9.75}, "its_peak": {"eV": 66, "Å²": 38.2}, "BEB_rate_coefficient_for_Maxwellian_electrons_m³_per_s": {"kT = 2 eV": 5.3e-15, "kT = 3 eV": 2.1e-14, "kT = 5 eV": 8.5e-14, "kT = 10 eV": 3.3e-13}, "agreement": "Its first level, at 5.10 eV, is within 1% of ωB97M-V's vertical ionisation energy. Its peak is 15% above that on Hartree–Fock's levels, and its rate at kT = 3 eV is 21% above theirs."}, "in_ωB97M-V": {"dipole_moment_D": 0.55, "mean_polarisability_Å³": 26.9}, "atoms_in_ωB97X-D3(BJ)_Å": "Zr 0.000 0.000 0.000; C 2.109 -0.698 -1.103; C 1.577 0.412 -1.821; C 1.170 0.418 -3.270; C 1.614 1.544 -0.949; C 2.176 1.142 0.298; C 2.460 -0.246 0.199; H 2.250 -1.704 -1.498; H 0.437 1.211 -3.478; H 0.724 -0.545 -3.563; H 2.044 0.596 -3.920; H 1.305 2.557 -1.212; H 2.376 1.786 1.154; H 2.885 -0.866 0.991; C -1.916 0.170 -1.481; C -1.895 1.372 -0.707; C -1.740 2.771 -1.238; C -2.168 1.013 0.646; C -2.348 -0.397 0.694; C -2.211 -0.925 -0.617; H -1.777 0.111 -2.561; H -1.146 2.785 -2.164; H -1.242 3.424 -0.505; H -2.724 3.212 -1.469; H -2.261 1.705 1.482; H -2.558 -0.979 1.594; H -2.338 -1.965 -0.914", "run_times": ["ωB97X-D3(BJ) relaxations of a neutral species, with its vibrations, and its single points in four functionals and with spin–orbit coupling, and its ions at that structure, its Hartree–Fock orbitals and its dipole in small fields, in PySCF (27 atoms): 4,764 s on 16 vCPUs (AMD EPYC).", "ωB97X-D3(BJ) single points of a neutral and its cation, with the neutral's Hartree–Fock orbitals and G0W0 levels, in PySCF (27 atoms): 898 s on 16 vCPUs (Intel Xeon)."]}